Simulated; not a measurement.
{"formula": "Y2PdGa12", "space_group": "P4/nbm", "property": "Bader charges", "method": {"name": "r²SCAN, with Bader's analysis of the density", "program": "our DFT code", "known_error": "In our tests on over 100 crystals, our DFT code's and VASP's mean charges of an element differed by 0.01 e in the median, and by about 0.3 e at most, in perchlorates, where our DFT code's match a calculation with all the electrons."}, "notes": ["Sites are numbered by element in the order of the structure's list, and are given only where an element's atoms differ by 0.05 e or more.", "A Bader charge is not an oxidation state: in a salt it's usually smaller, and in an alloy it also counts how the atoms share the space.", "Our own script averages the atoms' charges, and gives any maximum of the density on a bond between two like atoms of a non-metal or metalloid to those atoms.", "Electrons between the atoms, as in an electride, count as an atom's unless the density has a maximum there."], "structure": {"origin_choice": 2, "cell": {"a": 6.034, "c": 15.263}, "sites": [["Y", "4h", 0.75, 0.25, 0.246], ["Pd", "2c", 0.75, 0.25, 0], ["Ga", "4g", 0.25, 0.25, 0.1884], ["Ga", "4g", 0.25, 0.25, 0.3462], ["Ga", "8m", 0.0003, 0.9997, 0.0904], ["Ga", "8m", 0.0827, 0.9173, 0.5695]], "relaxed_in": "r²SCAN", "starting_structure": "a calculated one from the Alexandria database"}, "values": {"mean_charges_e": {"Y": 1.64, "Pd": -0.97, "Ga": -0.19}, "charges_of_unlike_sites_e": {"Ga1": -0.69, "Ga2": -0.44, "Ga3": 0.08, "Ga4": -0.1}, "mean_basin_volumes_Å3": {"Y": 17.0, "Pd": 19.4, "Ga": 18.7}}, "ground_state": {"method": "r²SCAN", "program": "our DFT code", "energy_above_hull_meV_per_atom": 0, "magnetic_order": "none"}, "run_times": {"this_property": ["Our DFT code, r²SCAN single point with Bader charges (30 atoms, 192 k-points): 60 s on 16 vCPUs (Intel Xeon)."]}}